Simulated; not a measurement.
{"material": "amorphous SiO₂/largely crystalline HfO₂ with an oxide layer of 75% Tc and 25% Na", "family": "dipole layers between amorphous silica and largely crystalline hafnia", "design": {"dopant": "Na", "codopant": "Tc", "share": 75}, "added_cations_1e14_per_cm2": {"Na": 1.81, "Tc": 5.44}, "method": "Learned potentials made this structure. NEP89 quenched the two films, and PET-MAD relaxed them, and then, with every mass set to 25 u, melted the middle of the stack at 5000 K, held it at 3200 K for 4.5 ps, cooled it to 1400 K in 9 ps and then to 100 K, and relaxed it. r²SCAN at 500 eV (PAW, Γ point, dipole correction) then relaxed it for up to 12 steps, towards 0.12 eV/Å. Atoms tagged 0 stayed where the potentials put them, and those tagged 2 moved as one body. The undoped stacks' and crystalline oxides' values were calculated beforehand in the DFT code, with the same PAW files. A threshold shift is the vacuum step of a blank, which is the same stack with a layer of HfO₂, less this stack's. In trials with Tc alone, no chain of bonds joined the silica to the hafnia in 8 of 11 cells. The shift of such a cell is that of two separate faces with the oxide between them, and not of a bonded gate stack.", "check_against_measurements": "This method missed its check: for six elements, differences between mean shifts were 0.32 V off, where 0.25 was allowed and predicting no change gives 0.44. That supports a large change's direction, and not its size. The other quantities are unchecked. No measured shift was compared for Na. No measured shift was compared for Tc.", "limits": "There is no silicon channel, gate metal or fixed charge, and the layer was put at the interface by hand. The potentials have no explicit long-range electrostatics. PET-MAD's energies favour large dipoles more than r²SCAN's do, so it probably exaggerates differences between layers. The slab's free faces can set its gap. The melt's height is fixed by an assumed volume for each oxide, which the added thickness mostly repeats.", "note": "This is one small glass. Its step scatters from glass to glass by 0.6 to 1.2 V, depending on the layer, so only the mean of many is a prediction. A state's shares are as the DFT code divides it among the atoms, and another division would give other shares.", "zero_of_the_shifts": "The blank only adds HfO₂ to HfO₂, which should shift nothing, yet its vacuum step lies 0.26 ± 0.05 V from that of the stack with no layer, for an unknown cause. So the zero of these shifts is unsure by about that much, and those from the blank were mostly more negative than the measured ones.", "r2SCAN": {"vacuum_step_hafnia_less_silica_eV": -1.822, "slab_gap_eV": 1.162, "highest_filled_state_shares": {"O": 0.95, "Si": 0.0, "Hf": 0.05, "Tc": 0.0, "Na": 0.0}, "lowest_empty_state_shares": {"O": 0.48, "Si": 0.0, "Hf": 0.02, "Tc": 0.5, "Na": 0.01}, "threshold_shift_V": -0.177, "largest_force_left_eV_per_angstrom": 0.086, "dopants": {"Na": {"effective_coordination_number": 4.29, "oxygen_bond_angstrom": 2.366, "share_of_its_oxygens_on_Si": 0.0, "share_of_its_oxygens_on_Hf": 0.89}, "Tc": {"effective_coordination_number": 3.95, "oxygen_bond_angstrom": 1.722, "share_of_its_oxygens_on_Si": 0.0, "share_of_its_oxygens_on_Hf": 0.48}}, "Si_O_Si_bridges": 48, "oxygens_on_one_Si": 0, "O_O_bonds": 0}, "HSE06_on_that_structure": {"vacuum_step_hafnia_less_silica_eV": -1.79, "slab_gap_eV": 2.071}, "structure_from_the_learned_potentials": {"cell_angstrom": [10.5, 10.5, 31.0], "elements": "O O O O Si O O Si O O O Si O O Si O O Si O O O O O O O O O O Si O Si O Si O O Si O Si O O O O Si O Si O O Si O O Si Si Si O O Si O O O O O Si Si O Si Si O Si Si Si O O O O O O O O O O O Hf Hf O Hf Hf O O O O O O O O O O O O O Hf O Hf O Hf O O O Hf O O O O Hf O O O O O Hf O Hf O Hf Hf Hf Hf Hf Hf Hf Hf O O O Hf Hf O O Hf O O O Hf O Hf O O O Tc Na O O O O O O O O Tc Tc O O O O O O Tc Tc O O O O Na Tc O", "tags": "101111010100111100110011010010011000100010010101010101110000000101001001112111112221212111222121222222121211122211112212112111112122122222221112111111111111111111111111111111", "positions_angstrom": [[1.317, 1.934, 9.751], [8.316, 8.392, 5.268], [4.866, 3.969, 11.528], [1.334, 0.369, 11.859], [1.457, 1.914, 11.384], [8.779, 4.717, 12.017], [6.318, 6.711, 5.09], [4.444, 2.395, 11.396], [1.421, 1.264, 5.344], [6.624, 0.59, 9.961], [6.534, 1.057, 5.769], [5.37, 5.598, 5.782], [4.533, 9.418, 10.175], [4.395, 5.067, 9.325], [8.558, 8.871, 11.335], [0.22, 2.837, 11.908], [9.181, 1.003, 5.41], [1.27, 0.757, 8.641], [7.759, 10.107, 12.057], [8.177, 2.149, 11.538], [0.269, 9.429, 5.545], [5.67, 9.144, 5.577], [8.139, 7.428, 11.97], [3.304, 7.441, 8.95], [2.613, 5.385, 7.385], [6.672, 5.629, 10.724], [7.86, 4.992, 7.946], [8.038, 2.604, 7.127], [5.084, 5.381, 10.755], [3.978, 0.631, 5.545], [2.709, 4.539, 6.001], [9.119, 6.179, 9.884], [3.668, 8.048, 10.425], [3.137, 3.019, 6.298], [5.168, 0.045, 7.842], [8.206, 8.943, 8.169], [1.142, 9.858, 9.438], [0.126, 0.5, 5.927], [1.202, 4.577, 5.408], [2.591, 0.856, 7.714], [2.905, 2.399, 11.938], [9.595, 8.329, 7.59], [6.825, 8.054, 5.851], [4.423, 6.823, 11.229], [2.78, 1.459, 6.213], [4.317, 1.624, 9.937], [8.992, 4.563, 5.606], [8.168, 6.0, 11.206], [10.44, 6.802, 5.616], [5.656, 1.546, 12.158], [10.389, 5.257, 6.089], [1.109, 9.499, 11.029], [3.793, 6.082, 8.225], [10.169, 8.944, 11.479], [9.404, 3.62, 9.715], [7.06, 0.982, 11.48], [3.939, 5.173, 5.113], [8.042, 10.459, 7.603], [7.034, 8.044, 7.48], [0.086, 0.824, 7.54], [4.993, 6.322, 7.182], [9.786, 8.22, 5.975], [7.77, 4.099, 6.596], [8.172, 8.884, 9.76], [9.235, 4.966, 8.816], [5.117, 0.273, 9.441], [6.305, 4.276, 5.938], [5.329, 0.082, 6.219], [9.276, 3.319, 11.319], [7.97, 1.132, 6.492], [10.423, 5.112, 7.724], [2.314, 8.432, 11.245], [1.909, 1.837, 20.049], [10.206, 3.461, 22.22], [5.749, 6.991, 25.856], [4.525, 10.41, 21.876], [1.374, 5.618, 16.428], [5.012, 7.902, 20.028], [4.585, 7.126, 22.32], [6.502, 3.922, 18.113], [8.512, 1.74, 24.094], [1.792, 8.737, 25.482], [4.378, 10.488, 24.383], [9.77, 0.142, 22.253], [9.625, 3.49, 24.383], [3.336, 6.815, 20.746], [5.79, 5.235, 23.9], [7.037, 5.61, 15.991], [2.928, 7.082, 18.095], [0.3, 10.321, 14.601], [8.191, 6.986, 25.908], [2.939, 10.488, 25.907], [3.262, 5.238, 24.095], [1.834, 0.055, 21.889], [0.498, 6.99, 25.854], [8.681, 8.752, 15.523], [5.749, 3.487, 25.858], [0.541, 8.736, 23.897], [2.939, 3.487, 25.91], [1.791, 5.237, 25.482], [8.19, 10.487, 25.906], [7.044, 8.737, 25.484], [5.206, 7.704, 16.792], [1.792, 1.736, 25.482], [1.986, 6.888, 22.268], [0.54, 5.238, 23.896], [7.364, 7.213, 21.559], [5.867, 8.751, 18.459], [1.361, 6.348, 19.946], [3.262, 1.739, 24.094], [8.514, 8.737, 24.093], [8.511, 5.239, 24.092], [0.417, 5.392, 21.652], [9.937, 7.117, 22.221], [2.517, 8.619, 20.428], [4.438, 1.953, 20.102], [8.19, 3.489, 25.91], [5.79, 1.73, 23.9], [1.03, 8.03, 18.673], [0.539, 1.729, 23.898], [5.772, 1.504, 21.781], [9.762, 7.46, 18.283], [7.042, 1.736, 25.484], [8.804, 7.206, 20.116], [3.119, 0.088, 20.184], [8.422, 0.121, 20.681], [0.968, 8.638, 21.91], [6.005, 8.534, 21.786], [4.376, 3.489, 24.386], [0.55, 1.674, 21.733], [2.939, 6.987, 25.908], [5.79, 8.736, 23.9], [1.608, 10.107, 18.774], [9.628, 10.489, 24.381], [7.042, 5.238, 25.484], [3.262, 8.738, 24.093], [0.499, 3.49, 25.852], [4.377, 6.99, 24.383], [5.749, 10.489, 25.856], [0.498, 10.488, 25.854], [7.079, 10.322, 22.147], [0.678, 1.326, 18.408], [2.245, 4.056, 21.383], [9.628, 6.988, 24.381], [7.43, 9.15, 19.715], [4.616, 10.209, 18.786], [1.39, 8.655, 16.572], [7.45, 5.25, 17.576], [6.511, 5.144, 21.809], [0.541, 3.023, 17.356], [9.91, 1.396, 19.979], [3.018, 9.792, 14.554], [4.725, 3.245, 22.163], [6.936, 10.168, 17.145], [8.16, 0.904, 14.994], [4.53, 5.067, 20.302], [10.194, 8.836, 20.321], [8.421, 10.261, 16.189], [0.8, 4.085, 15.918], [3.166, 7.01, 15.067], [9.68, 0.281, 17.343], [7.176, 6.699, 18.643], [4.299, 5.071, 16.615], [1.986, 3.371, 14.968], [7.17, 1.651, 20.373], [1.68, 10.041, 15.539], [3.776, 6.662, 16.581], [1.951, 0.916, 16.574], [3.068, 3.738, 18.736], [9.914, 4.219, 14.976], [9.054, 4.764, 17.582], [5.941, 1.713, 18.308], [3.566, 3.577, 20.337], [9.348, 5.371, 20.425]]}, "structure_after_r2SCAN": {"cell_angstrom": [10.5, 10.5, 31.0], "elements": "O O O O Si O O Si O O O Si O O Si O O Si O O O O O O O O O O Si O Si O Si O O Si O Si O O O O Si O Si O O Si O O Si Si Si O O Si O O O O O Si Si O Si Si O Si Si Si O O O O O O O O O O O Hf Hf O Hf Hf O O O O O O O O O O O O O Hf O Hf O Hf O O O Hf O O O O Hf O O O O O Hf O Hf O Hf Hf Hf Hf Hf Hf Hf Hf O O O Hf Hf O O Hf O O O Hf O Hf O O O Tc Na O O O O O O O O Tc Tc O O O O O O Tc Tc O O O O Na Tc O", "tags": "101111010100111100110011010010011000100010010101010101110000000101001001112111112221212111222121222222121211122211112212112111112122122222221112111111111111111111111111111111", "positions_angstrom": [[1.313, 1.93, 9.754], [8.316, 8.392, 5.268], [4.842, 3.965, 11.527], [1.308, 0.361, 11.857], [1.448, 1.906, 11.383], [8.775, 4.709, 12.018], [6.318, 6.711, 5.09], [4.439, 2.387, 11.394], [1.421, 1.264, 5.344], [6.618, 0.588, 9.959], [6.534, 1.057, 5.769], [5.37, 5.598, 5.782], [4.525, 9.42, 10.176], [4.394, 5.069, 9.327], [8.547, 8.861, 11.33], [0.217, 2.834, 11.911], [9.181, 1.003, 5.41], [1.27, 0.757, 8.641], [7.747, 10.098, 12.055], [8.179, 2.138, 11.519], [0.269, 9.429, 5.545], [5.67, 9.144, 5.577], [8.128, 7.42, 11.97], [3.305, 7.439, 8.952], [2.613, 5.385, 7.385], [6.666, 5.614, 10.73], [7.86, 4.992, 7.946], [8.038, 2.604, 7.127], [5.076, 5.38, 10.757], [3.978, 0.631, 5.545], [2.709, 4.539, 6.001], [9.112, 6.176, 9.888], [3.664, 8.047, 10.424], [3.137, 3.019, 6.298], [5.168, 0.045, 7.842], [8.206, 8.943, 8.169], [1.145, 9.857, 9.436], [0.126, 0.5, 5.927], [1.202, 4.577, 5.408], [2.591, 0.856, 7.714], [2.9, 2.374, 11.944], [9.595, 8.329, 7.59], [6.825, 8.054, 5.851], [4.42, 6.825, 11.232], [2.78, 1.459, 6.213], [4.312, 1.619, 9.938], [8.992, 4.563, 5.606], [8.16, 5.991, 11.206], [10.44, 6.802, 5.616], [5.655, 1.543, 12.157], [10.389, 5.257, 6.089], [1.1, 9.489, 11.019], [3.793, 6.082, 8.225], [10.159, 8.93, 11.465], [9.406, 3.621, 9.716], [7.056, 0.976, 11.473], [3.939, 5.173, 5.113], [8.042, 10.459, 7.603], [7.034, 8.044, 7.48], [0.086, 0.824, 7.54], [4.993, 6.322, 7.182], [9.786, 8.22, 5.975], [7.77, 4.099, 6.596], [8.159, 8.879, 9.76], [9.235, 4.966, 8.816], [5.112, 0.269, 9.437], [6.305, 4.276, 5.938], [5.329, 0.082, 6.219], [9.272, 3.314, 11.314], [7.97, 1.132, 6.492], [10.423, 5.112, 7.724], [2.309, 8.429, 11.247], [1.598, 1.746, 19.962], [9.944, 3.31, 22.06], [5.432, 6.827, 25.704], [4.214, 10.222, 21.763], [1.277, 5.634, 16.426], [4.704, 7.747, 19.874], [4.253, 6.953, 22.161], [6.159, 3.756, 17.865], [8.195, 1.576, 23.942], [1.475, 8.573, 25.331], [4.061, 10.324, 24.231], [9.44, -0.033, 22.105], [9.308, 3.326, 24.231], [3.005, 6.676, 20.574], [5.473, 5.07, 23.748], [6.744, 5.504, 15.797], [2.682, 7.109, 17.964], [-0.127, 10.297, 14.451], [7.874, 6.822, 25.757], [2.622, 10.324, 25.755], [2.946, 5.074, 23.943], [1.516, -0.097, 21.762], [0.181, 6.826, 25.703], [8.32, 8.777, 15.386], [5.432, 3.323, 25.706], [0.224, 8.572, 23.746], [2.622, 3.323, 25.759], [1.474, 5.073, 25.331], [7.873, 10.323, 25.755], [6.727, 8.572, 25.332], [4.923, 7.614, 16.609], [1.475, 1.571, 25.331], [1.656, 6.741, 22.103], [0.223, 5.074, 23.744], [7.046, 7.066, 21.387], [5.541, 8.616, 18.316], [1.032, 6.248, 19.757], [2.945, 1.575, 23.942], [8.197, 8.573, 23.942], [8.194, 5.075, 23.941], [0.102, 5.244, 21.479], [9.616, 6.965, 22.053], [2.192, 8.487, 20.289], [4.135, 1.723, 20.028], [7.873, 3.325, 25.758], [5.473, 1.566, 23.749], [0.704, 7.933, 18.511], [0.222, 1.565, 23.747], [5.486, 1.293, 21.624], [9.45, 7.324, 18.117], [6.725, 1.572, 25.333], [8.497, 7.05, 19.942], [2.797, -0.035, 20.065], [8.119, -0.062, 20.507], [0.643, 8.49, 21.761], [5.671, 8.356, 21.639], [4.06, 3.325, 24.235], [0.22, 1.5, 21.59], [2.622, 6.823, 25.756], [5.473, 8.571, 23.748], [1.287, 10.029, 18.64], [9.311, 10.324, 24.23], [6.725, 5.073, 25.333], [2.945, 8.574, 23.941], [0.182, 3.326, 25.7], [4.06, 6.826, 24.232], [5.432, 10.325, 25.704], [0.181, 10.324, 25.703], [6.772, 10.137, 21.974], [0.385, 1.259, 18.303], [2.007, 4.088, 21.116], [9.311, 6.824, 24.229], [7.142, 8.984, 19.508], [4.278, 10.043, 18.662], [0.977, 8.602, 16.402], [7.127, 5.082, 17.373], [6.26, 5.003, 21.664], [0.408, 3.064, 17.38], [9.595, 1.227, 19.838], [2.593, 9.756, 14.398], [4.432, 3.114, 21.956], [6.571, 10.134, 17.03], [7.742, 0.923, 14.889], [4.315, 4.965, 20.128], [9.873, 8.704, 20.16], [8.038, 10.272, 16.063], [0.737, 4.07, 15.928], [2.88, 6.984, 14.901], [9.308, 0.309, 17.196], [6.863, 6.494, 18.483], [3.992, 5.028, 16.467], [1.966, 3.349, 15.05], [6.862, 1.469, 20.214], [1.256, 9.994, 15.376], [3.455, 6.612, 16.422], [1.528, 0.856, 16.434], [3.029, 3.402, 18.593], [9.896, 4.175, 14.932], [8.728, 4.593, 17.416], [5.5, 1.581, 18.125], [3.391, 3.469, 20.239], [9.029, 5.21, 20.265]]}, "run_times": ["melt and quench of 2 cells with the learned potential PET-MAD, 64 runs (174 atoms): 2,402 to 5,936 s each on 4 vCPUs (AMD EPYC, Intel Xeon).", "r²SCAN relaxation, 128 runs (174 atoms): 200 to 1,229 s each on 16 vCPUs (AMD EPYC, Intel Xeon).", "HSE06 single point, 3 runs (174 atoms): 1,116 to 1,695 s each on 16 vCPUs (Intel Xeon)."]}